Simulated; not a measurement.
{"material": "amorphous SiO₂/largely crystalline HfO₂ with an oxide layer of 75% Ca and 25% La", "family": "dipole layers between amorphous silica and largely crystalline hafnia", "design": {"dopant": "La", "codopant": "Ca", "share": 75}, "added_cations_1e14_per_cm2": {"Ca": 5.44, "La": 1.81}, "method": "Learned potentials made this structure. NEP89 quenched the two films, and PET-MAD relaxed them, and then, with every mass set to 25 u, melted the middle of the stack at 5000 K, held it at 3200 K for 4.5 ps, cooled it to 1400 K in 9 ps and then to 100 K, and relaxed it. r²SCAN at 500 eV (PAW, Γ point, dipole correction) then relaxed it for up to 12 steps, towards 0.12 eV/Å. Atoms tagged 0 stayed where the potentials put them, and those tagged 2 moved as one body. The undoped stacks' and crystalline oxides' values were calculated beforehand in the DFT code, with the same PAW files. A threshold shift is the vacuum step of a blank, which is the same stack with a layer of HfO₂, less this stack's.", "check_against_measurements": "This method missed its check: for six elements, differences between mean shifts were 0.32 V off, where 0.25 was allowed and predicting no change gives 0.44. That supports a large change's direction, and not its size. The other quantities are unchecked. No measured shift was compared for Ca.", "limits": "There is no silicon channel, gate metal or fixed charge, and the layer was put at the interface by hand. The potentials have no explicit long-range electrostatics. PET-MAD's energies favour large dipoles more than r²SCAN's do, so it probably exaggerates differences between layers. The slab's free faces can set its gap. The melt's height is fixed by an assumed volume for each oxide, which the added thickness mostly repeats.", "note": "This is one small glass. Its step scatters from glass to glass by 0.6 to 1.2 V, depending on the layer, so only the mean of many is a prediction. A state's shares are as the DFT code divides it among the atoms, and another division would give other shares.", "zero_of_the_shifts": "The blank only adds HfO₂ to HfO₂, which should shift nothing, yet its vacuum step lies 0.26 ± 0.05 V from that of the stack with no layer, for an unknown cause. So the zero of these shifts is unsure by about that much, and those from the blank were mostly more negative than the measured ones.", "threshold_shift_of_all_cells_V": {"mean": -0.811, "standard_error": 0.077, "cells": 128, "mean_from_the_stack_with_no_layer": -0.547}, "r2SCAN": {"vacuum_step_hafnia_less_silica_eV": -2.246, "slab_gap_eV": 3.21, "highest_filled_state_shares": {"O": 0.94, "Si": 0.04, "Hf": 0.0, "Ca": 0.01, "La": 0.0}, "lowest_empty_state_shares": {"O": 0.4, "Si": 0.0, "Hf": 0.6, "Ca": 0.0, "La": 0.0}, "threshold_shift_V": 1.23, "largest_force_left_eV_per_angstrom": 0.11, "dopants": {"Ca": {"effective_coordination_number": 4.61, "oxygen_bond_angstrom": 2.325, "share_of_its_oxygens_on_Si": 0.74, "share_of_its_oxygens_on_Hf": 0.35}, "La": {"effective_coordination_number": 5.98, "oxygen_bond_angstrom": 2.418, "share_of_its_oxygens_on_Si": 0.42, "share_of_its_oxygens_on_Hf": 0.58}}, "Si_O_Si_bridges": 41, "oxygens_on_one_Si": 14, "O_O_bonds": 0}, "structure_from_the_learned_potentials": {"cell_angstrom": [10.5, 10.5, 29.0], "elements": "O Si O O O Si Si Si Si O O Si O O O O Si O O O O O O Si O Si O O O O O Si O O O O Si O O Si O O Si O Si Si O O O Si Si Si Si O Si Si O Si O O O Si Si O O O O O O O O O O Hf O O O Hf Hf Hf O O O Hf O O O O Hf Hf Hf Hf O Hf Hf O O O O O Hf Hf O O O Hf Hf Hf O O O O O O O Hf O O O O O O O Hf O O Hf Hf Hf O O Hf O O O O Hf O O O O O O Hf Ca O Ca Ca O La O O La O Ca Ca O O Ca O O", "tags": "10011101111111000001100011010111011110101011100001010001110100000111000122221112212121111111212211222121222122221112111221121212211122112211221211111111111111111", "positions_angstrom": [[8.138, 9.9, 13.896], [4.524, 10.298, 5.955], [1.972, 4.996, 6.501], [3.252, 0.056, 9.881], [0.585, 1.334, 14.117], [1.967, 1.896, 13.494], [3.104, 3.962, 7.071], [0.33, 7.379, 12.469], [8.453, 9.12, 12.537], [0.544, 7.816, 10.906], [1.282, 8.164, 13.532], [2.111, 8.204, 14.938], [2.488, 1.099, 12.169], [7.481, 4.363, 10.927], [4.598, 0.019, 7.593], [3.506, 0.895, 5.292], [0.924, 6.164, 6.966], [7.426, 4.479, 6.348], [9.435, 8.549, 8.665], [0.624, 5.815, 12.817], [9.599, 10.104, 11.898], [1.912, 10.171, 6.896], [0.801, 6.593, 8.535], [9.848, 1.529, 6.299], [1.451, 3.416, 13.039], [6.13, 7.925, 10.574], [3.828, 8.836, 5.731], [9.285, 2.356, 11.577], [4.62, 3.964, 6.404], [3.142, 1.991, 14.565], [6.796, 6.69, 9.66], [10.245, 7.339, 9.538], [3.237, 8.404, 8.249], [6.805, 2.3, 12.368], [6.187, 6.888, 14.095], [2.314, 4.998, 11.045], [2.236, 1.126, 10.57], [7.57, 10.186, 7.548], [8.389, 4.257, 13.349], [2.565, 8.672, 6.775], [3.191, 5.286, 13.64], [9.697, 3.078, 6.706], [8.015, 3.323, 12.114], [7.328, 8.717, 11.441], [5.379, 8.035, 14.883], [2.15, 1.126, 6.174], [9.974, 0.565, 7.612], [9.91, 5.659, 6.582], [6.497, 2.114, 6.935], [3.232, 4.037, 10.085], [7.138, 0.727, 6.364], [9.675, 0.894, 10.938], [8.919, 4.444, 7.054], [8.658, 4.427, 8.672], [4.135, 9.626, 8.878], [7.846, 5.429, 9.707], [5.013, 7.32, 11.485], [1.998, 4.91, 12.64], [6.092, 4.233, 8.55], [1.851, 9.689, 15.495], [2.488, 2.455, 7.07], [8.942, 10.105, 8.43], [6.124, 3.7, 7.007], [1.508, 7.546, 6.292], [8.492, 1.073, 5.52], [5.487, 9.097, 9.59], [8.604, 0.517, 9.755], [9.175, 6.318, 10.158], [3.309, 4.565, 8.536], [6.03, 0.002, 5.419], [0.724, 1.404, 5.442], [4.59, 3.839, 10.893], [3.578, 2.665, 21.891], [5.328, 3.782, 22.172], [0.082, 5.192, 21.69], [5.322, 5.152, 23.641], [5.602, 1.933, 16.326], [7.135, 0.071, 19.608], [6.97, 5.11, 19.564], [7.081, 1.199, 23.281], [7.079, 10.442, 21.699], [8.865, 9.292, 19.998], [1.827, 10.402, 23.653], [5.198, 2.712, 18.046], [7.076, 7.916, 21.882], [8.913, 8.1, 16.098], [1.847, 9.242, 19.939], [7.404, 6.705, 18.448], [1.765, 7.893, 18.294], [3.548, 0.067, 19.562], [0.197, 5.272, 19.593], [1.821, 2.673, 18.436], [3.567, 5.192, 21.69], [8.971, 2.994, 17.411], [8.832, 3.78, 22.175], [8.825, 5.155, 23.642], [8.852, 4.399, 20.004], [5.239, 3.952, 19.985], [8.834, 10.403, 23.651], [5.329, 10.403, 23.655], [5.326, 9.033, 22.182], [3.595, 5.373, 19.556], [3.575, 10.441, 21.698], [1.873, 6.503, 19.804], [0.081, 2.665, 21.892], [3.572, 6.444, 23.275], [1.829, 3.783, 22.178], [10.487, 0.218, 19.42], [0.08, 10.443, 21.694], [0.075, 7.917, 21.885], [5.332, 2.345, 23.701], [1.821, 7.596, 23.705], [5.321, 6.453, 19.788], [3.543, 4.049, 17.875], [5.27, 9.265, 20.065], [3.58, 1.196, 23.281], [10.329, 6.877, 18.488], [3.411, 1.462, 17.966], [5.468, 7.477, 16.432], [1.831, 2.345, 23.709], [5.326, 7.593, 23.703], [3.698, 7.896, 14.659], [8.717, 1.743, 15.871], [7.074, 6.446, 23.271], [9.283, 7.709, 12.931], [7.071, 5.191, 21.686], [5.359, 7.926, 18.375], [8.827, 9.033, 22.178], [0.081, 1.194, 23.282], [1.753, 1.27, 19.871], [1.903, 3.983, 20.048], [8.782, 8.124, 17.997], [7.083, 2.666, 21.888], [8.822, 7.595, 23.702], [0.098, 9.364, 17.927], [1.71, 7.208, 16.173], [1.824, 9.033, 22.179], [3.574, 7.916, 21.891], [3.547, 6.754, 18.042], [0.3, 4.015, 18.054], [1.825, 5.153, 23.652], [8.83, 2.346, 23.708], [9.057, 4.44, 16.139], [0.075, 6.447, 23.275], [10.018, 3.321, 14.431], [2.521, 2.573, 9.946], [8.287, 6.247, 14.814], [3.556, 5.783, 15.907], [6.99, 9.327, 18.058], [3.877, 0.305, 15.878], [5.47, 1.225, 19.39], [0.307, 1.531, 17.722], [9.998, 10.274, 15.494], [5.604, 9.629, 14.8], [6.115, 2.572, 10.017], [5.204, 5.447, 12.431], [7.053, 3.657, 18.093], [0.66, 0.852, 10.304], [6.837, 1.147, 14.439], [3.628, 9.258, 18.014], [8.672, 1.291, 19.164]]}, "structure_after_r2SCAN": {"cell_angstrom": [10.5, 10.5, 29.0], "elements": "O Si O O O Si Si Si Si O O Si O O O O Si O O O O O O Si O Si O O O O O Si O O O O Si O O Si O O Si O Si Si O O O Si Si Si Si O Si Si O Si O O O Si Si O O O O O O O O O O Hf O O O Hf Hf Hf O O O Hf O O O O Hf Hf Hf Hf O Hf Hf O O O O O Hf Hf O O O Hf Hf Hf O O O O O O O Hf O O O O O O O Hf O O Hf Hf Hf O O Hf O O O O Hf O O O O O O Hf Ca O Ca Ca O La O O La O Ca Ca O O Ca O O", "tags": "10011101111111000001100011010111011110101011100001010001110100000111000122221112212121111111212211222121222122221112111221121212211122112211221211111111111111111", "positions_angstrom": [[8.123, 9.717, 13.87], [4.524, 10.298, 5.955], [1.972, 4.996, 6.501], [3.266, 0.054, 9.878], [0.554, 1.118, 13.957], [1.941, 1.784, 13.478], [3.104, 3.962, 7.071], [0.232, 7.207, 12.4], [8.388, 8.96, 12.494], [0.481, 7.684, 10.874], [1.207, 7.968, 13.452], [2.072, 7.952, 14.826], [2.607, 1.077, 12.167], [7.437, 4.204, 10.857], [4.598, 0.019, 7.593], [3.506, 0.895, 5.292], [0.924, 6.164, 6.966], [7.426, 4.479, 6.348], [9.435, 8.549, 8.665], [0.477, 5.63, 12.748], [9.535, 9.931, 11.849], [1.912, 10.171, 6.896], [0.801, 6.593, 8.535], [9.848, 1.529, 6.299], [1.39, 3.279, 12.995], [5.982, 7.901, 10.6], [3.828, 8.836, 5.731], [9.255, 2.219, 11.698], [4.62, 3.964, 6.404], [2.998, 1.892, 14.666], [6.572, 6.543, 9.814], [10.167, 7.283, 9.499], [3.237, 8.404, 8.249], [6.711, 2.037, 12.134], [6.152, 6.688, 13.867], [2.225, 4.92, 10.996], [2.236, 1.086, 10.586], [7.57, 10.186, 7.548], [8.113, 4.008, 13.339], [2.565, 8.672, 6.775], [3.09, 5.187, 13.542], [9.697, 3.078, 6.706], [7.871, 3.135, 12.032], [7.215, 8.629, 11.448], [5.346, 7.798, 14.698], [2.15, 1.126, 6.174], [9.974, 0.565, 7.612], [9.91, 5.659, 6.582], [6.497, 2.114, 6.935], [3.159, 3.972, 10.047], [7.138, 0.727, 6.364], [9.652, 0.783, 10.986], [8.919, 4.444, 7.054], [8.658, 4.427, 8.672], [4.135, 9.626, 8.878], [7.699, 5.338, 9.666], [4.768, 7.452, 11.486], [1.885, 4.78, 12.577], [6.092, 4.233, 8.55], [1.813, 9.418, 15.435], [2.488, 2.455, 7.07], [8.942, 10.105, 8.43], [6.124, 3.7, 7.007], [1.508, 7.546, 6.292], [8.492, 1.073, 5.52], [5.495, 9.083, 9.552], [8.61, 0.505, 9.759], [9.006, 6.331, 10.068], [3.309, 4.565, 8.536], [6.03, 0.002, 5.419], [0.724, 1.404, 5.442], [4.518, 3.754, 10.844], [3.584, 2.298, 21.668], [5.335, 3.414, 21.95], [0.088, 4.825, 21.468], [5.328, 4.785, 23.419], [5.604, 1.6, 16.141], [7.137, -0.278, 19.396], [6.972, 4.764, 19.345], [7.087, 0.832, 23.059], [7.085, 10.075, 21.477], [8.857, 8.937, 19.8], [1.834, 10.035, 23.431], [5.194, 2.372, 17.846], [7.082, 7.549, 21.66], [8.931, 7.798, 15.92], [1.875, 8.879, 19.738], [7.406, 6.36, 18.238], [1.748, 7.548, 18.118], [3.564, -0.28, 19.337], [0.211, 4.915, 19.37], [1.82, 2.317, 18.2], [3.573, 4.825, 21.468], [8.969, 2.758, 17.213], [8.838, 3.413, 21.953], [8.831, 4.788, 23.42], [8.864, 4.035, 19.758], [5.248, 3.593, 19.779], [8.84, 10.036, 23.429], [5.335, 10.036, 23.433], [5.332, 8.666, 21.96], [3.6, 5.019, 19.342], [3.582, 10.074, 21.476], [1.876, 6.136, 19.608], [0.087, 2.298, 21.67], [3.578, 6.076, 23.053], [1.835, 3.416, 21.956], [10.473, -0.11, 19.228], [0.086, 10.076, 21.472], [0.081, 7.55, 21.663], [5.338, 1.978, 23.479], [1.827, 7.229, 23.483], [5.331, 6.092, 19.571], [3.562, 3.727, 17.66], [5.28, 8.901, 19.854], [3.586, 0.829, 23.059], [10.33, 6.542, 18.32], [3.427, 1.128, 17.773], [5.455, 7.155, 16.218], [1.838, 1.978, 23.486], [5.333, 7.226, 23.481], [3.662, 7.734, 14.523], [8.694, 1.537, 15.682], [7.08, 6.079, 23.049], [9.189, 7.533, 12.848], [7.078, 4.824, 21.464], [5.373, 7.582, 18.168], [8.833, 8.666, 21.956], [0.087, 0.827, 23.06], [1.754, 0.915, 19.643], [1.906, 3.608, 19.828], [8.786, 7.781, 17.803], [7.089, 2.299, 21.666], [8.828, 7.228, 23.48], [0.09, 9.034, 17.756], [1.704, 6.91, 16.024], [1.831, 8.666, 21.956], [3.58, 7.549, 21.669], [3.548, 6.436, 17.869], [0.351, 3.709, 17.804], [1.832, 4.786, 23.43], [8.836, 1.979, 23.486], [9.045, 4.216, 15.985], [0.081, 6.08, 23.053], [9.879, 3.066, 14.206], [2.436, 2.521, 9.9], [8.209, 5.995, 14.652], [3.537, 5.474, 15.764], [6.999, 8.985, 17.848], [3.861, 0.006, 15.666], [5.477, 0.871, 19.181], [0.266, 1.204, 17.535], [9.991, 10.049, 15.381], [5.609, 9.383, 14.644], [5.99, 2.442, 9.93], [5.042, 5.48, 12.235], [7.036, 3.343, 17.87], [0.662, 0.763, 10.42], [6.816, 0.955, 14.275], [3.665, 8.941, 17.791], [8.663, 0.945, 18.995]]}, "run_times": ["melt and quench of 2 cells with the learned potential PET-MAD, 64 runs (161 atoms): 1,942 to 5,912 s each on 4 vCPUs (AMD EPYC, Intel Xeon).", "r²SCAN relaxation, 128 runs (161 atoms): 113 to 760 s each on 16 vCPUs (AMD EPYC, Intel Xeon).", "HSE06 single point, 4 runs (161 atoms): 579 to 783 s each on 16 vCPUs (AMD EPYC, Intel Xeon)."]}